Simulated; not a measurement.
{"formula": "SiO2", "space_group": "Cmcm", "property": "elastic stiffness", "method": {"name": "r²SCAN, from the stresses under strains of about 1% with the atoms relaxed, at 0 K", "program": "dft", "known_error": "In our tests of r²SCAN on semiconductors and insulators without moments, the bulk modulus was typically 6% from the measured one (167 crystals), and the shear modulus 4%, mostly too high (57)."}, "notes": ["The constants are the independent ones, in Voigt's notation, with x along a and y in the plane of a and b.", "The first three moduli are a polycrystal's, as Hill's means of Reuss's and Voigt's bounds, and they give the sound speeds and the Debye temperature. The hydrostatic bulk modulus is a single crystal's, in the limit of zero pressure. The minimum conductivity is Cahill's estimate of what vibrations alone would carry in the same solid fully disordered, at high temperature, and isn't the crystal's.", "An elastically stable crystal can still have unstable vibrations.", "The remaining notes are on the crystal's structure and ground state.", "A crystal with this formula and space group has been made, but this one began from another, predicted structure, and needn't have the same arrangement of atoms.", "The gap in r²SCAN is typically 20 to 30% too narrow, by our tests."], "caution": "The crystal's structure or ground state is in some doubt; see the notes after the results.", "values": {"bulk_modulus_GPa": 126, "shear_modulus_GPa": 51.4, "young_modulus_GPa": 136, "poisson_ratio": 0.32, "elastically_stable": true, "elastic_constants_GPa": {"C11": 227, "C12": 97.0, "C13": 57.9, "C22": 173, "C23": 104, "C33": 214, "C44": 60.1, "C55": 30.2, "C66": 65.4}, "density_g_per_cm3": 1.88, "hydrostatic_bulk_modulus_GPa": 126, "bulk_modulus_bounds_GPa": [126, 126], "shear_modulus_bounds_GPa": [47.9, 54.9], "universal_anisotropy_index": 0.72, "bulk_over_shear_modulus": 2.44, "young_moduli_along_x_y_z_GPa": [172, 100, 152], "linear_compressibilities_along_x_y_z_per_TPa": [2.55, 2.77, 2.64], "longitudinal_sound_speed_km_per_s": 10.2, "transverse_sound_speed_km_per_s": 5.23, "mean_sound_speed_km_per_s": 5.85, "debye_temperature_K": 669, "minimum_lattice_thermal_conductivity_W_per_m_K": 1.7}, "measured": ["Measured on SiO2 (α-quartz, P3121): Debye temperature 570 K (298 K, from elastic constants).", "Measured on SiO2 (α, P3121): Debye temperature 572 K (calorimetric, from low-temperature specific heat).", "Measured on SiO2 (amorphous): Poisson's ratio 0.17.", "Measured on SiO2 (amorphous, vitreous): Poisson's ratio 0.17 (298 K).", "Measured on SiO2 (amorphous, fused quartz): Young's modulus 73 GPa.", "Measured on SiO2 (amorphous, fused quartz): Young's modulus 70 GPa.", "Measured on SiO2 (amorphous): Young's modulus 72.4 GPa (fiber).", "Measured on SiO2 (amorphous): bulk modulus 38 GPa (293 K).", "Measured on SiO2 (amorphous): bulk modulus 36.5 GPa (isothermal).", "Measured on SiO2 (tridymite, orthorhombic): density 2.27 g/cm³.", "Measured on SiO2 (amorphous, fused quartz glass): density 2.2 g/cm³ (293 K).", "Measured on SiO2 (hexagonal quartz-like): density 2.65 g/cm³.", "Measured on SiO2 (amorphous): longitudinal speed of sound 5.95 km/s.", "Measured on SiO2 (amorphous): longitudinal speed of sound 5.9 km/s.", "Measured on SiO2 (amorphous): longitudinal speed of sound 5.968 km/s (293 K).", "Measured on SiO2 (C2/c): mean speed of sound 5.042 km/s (measured elastic constants).", "Measured on SiO2 (P3221): shear modulus 44.1 GPa (single crystal, Hill average of measured single-crystal constants).", "Measured on SiO2 (P3121): shear modulus 44.3 GPa (295 K, Voigt-Reuss-Hill average of measured elastic constants).", "Measured on SiO2 (amorphous): shear modulus 30 GPa (quartz fiber).", "Measured on SiO2 (amorphous): transverse speed of sound 3765 m/s (293 K, fused quartz).", "Measured on SiO2 (P3121): transverse speed of sound 4.09 km/s (295 K, Voigt-Reuss-Hill average of measured elastic constants).", "Measured on SiO2 (amorphous, fused quartz): transverse speed of sound 3765 m/s (293 K)."], "structure": {"cell": {"a": 7.504, "b": 16.2, "c": 5.232}, "sites": [["Si", "4c", 0, 0.0569, 0.25], ["Si", "8g", 0.2065, 0.6962, 0.25], ["O", "4a", 0, 0, 0], ["O", "4c", 0, 0.6697, 0.25], ["O", "8d", 0.25, 0.25, 0], ["O", "8g", 0.1763, 0.1134, 0.25]], "relaxed_in": "r²SCAN", "starting_structure": "a calculated one from the Alexandria database"}, "ground_state": {"method": "r²SCAN", "program": "dft", "energy_above_hull_meV_per_atom": 22, "magnetic_order": "none"}, "notes_on_the_results": {"notes": ["The remaining notes are on the crystal's structure and ground state.", "The crystal lies 22 meV per atom above another structure of this formula, a measured one (COD 9005017) in space group P3_221."]}, "run_times": {"this_property": ["r²SCAN relaxation in a fixed cell for the elastic constants, 7 runs (18 atoms, 64 k-points): from 4 s (1 step) to 20 s (4 steps) on 16 vCPUs, summing to 92 s."]}}